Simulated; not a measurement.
{"material": "Au(111) on ZnAl₂O₄(001) (spinel structure)", "family": "metal films on oxides and halides", "design": {"metal": "Au(111)", "substrate": "ZnAl2O4(001)"}, "interface": "Au(111) on ZnAl₂O₄(001) (spinel structure)", "metal_structure": "fcc", "model": "A clean film on a clean face, at 0 K. It is strained to a common cell with at least six of its atoms to a layer, and never to a smaller one or a multiple of that, even where the two lattices match, so it usually meets the face at many different sites. The work of adhesion is the work to part them, or twice the metal's surface energy if that is less. The contact angle follows from it by the Young–Dupré equation.", "method": "r²SCAN+rVV10 with PAW at 450 eV, in the DFT code. The learned potential PET-MAD searched for the face's reconstruction and the film's placing, and DFT relaxed the lowest that it found, with the ceramic's lower half held and the film's outer layers rigid. There is no dipole correction. Each material's crystal and surface energy, and an insulator's band edges, were calculated once beforehand, and aren't among this design's timed runs.", "check_against_measurements": {"summary": "The work of adhesion was compared with published wetting, mostly read at second hand (Harding 1970, Ogino 1973, Li 1992, Gladkikh 2015, and others). Nearly all is of liquid drops, whose works were divided by 0.78, the median ratio of the liquids' measured tensions to the calculated surface energies. On 46 pairs, changes were 0.73 J/m² off, against 0.84 for predicting none, but changes of substrate alone were no better than predicting none, and Fe, Co and Ni on silica came out about 1 J/m² too low. So the least change is supported only for a change of metal. A single contact angle, fitted to all pairs, does better, at 0.60. Pairs that reacted in the laboratory were left out, though some are allowed here, such as Ti on MgO. The angle was not scored, and the height and the barrier are unchecked. Three pairs that were found later, on Y₂O₃ and BaTiO₃, were missed by 0.4 to 0.6 J/m², and leave those figures nearly as they are. Only 16 of the listed crystals were compared, so the rest are unchecked, as are films of Sb, Bi and compounds.", "properties": {"work of adhesion": {"bar": "missed, with an error in a change of 0.73 J/m² where at most 0.45 was allowed, and 73% of signs right where 80% were needed", "least_change_taken_as_resolved": "0.8 J/m²"}}, "failed": {"a work of adhesion's change between two substrates": "an error in a change of 0.68 J/m², against a bar of 0.45 and 0.60 for predicting no change"}}, "known_limit": "The work to part is the strained film's, while the metal's surface energy is the unstrained one. The contact angle, the cap on the work of adhesion and any interface energy therefore mix the two, and may be biased where the strain changes the film's area by over 5%, as it does in this cell. The size of that bias wasn't calculated.", "warnings": ["This face is polar, so half of its outermost plane was moved to the slab's other side. A real one may be compensated otherwise."], "work_of_adhesion_J_per_m2": 0.75, "work_to_part_J_per_m2": 0.75, "work_to_part_before_sides_relax_J_per_m2": 0.81, "work_to_part_by_PET_MAD_J_per_m2": 0.25, "given_back_as_sides_relax_J_per_m2": {"film": 0.0, "ceramic": 0.05}, "contact_angle_degrees": 113, "metal_surface_energy_J_per_m2": 1.22, "ceramic_surface_energy_mean_of_both_faces_J_per_m2": 1.85, "first_layer_above_highest_ceramic_atom_angstrom": 2.56, "first_layer_to_nearest_ceramic_atom": {"Au–Zn": {"least_angstrom": 2.83, "mean_angstrom": 3.59, "film_atoms": 17, "film_atoms_near_the_least": 4, "near_means_within_angstrom": 0.35}, "Au–O": {"least_angstrom": 2.55, "mean_angstrom": 2.96, "film_atoms": 17, "film_atoms_near_the_least": 7, "near_means_within_angstrom": 0.35}, "Au–Al": {"least_angstrom": 2.92, "mean_angstrom": 3.39, "film_atoms": 17, "film_atoms_near_the_least": 7, "near_means_within_angstrom": 0.35}}, "in_the_top_angstrom_of_a_cell_of_the_bare_face": "8 O, 2 Zn and 4 Al", "area_angstrom2": 130.0, "film_principal_strains": [0.0567, -0.006], "angle_as_laid_between_film_shortest_in_plane_bond_and_face_shortest_repeat_degrees": 9.5, "k_mesh": [3, 2, 1], "electron_barrier_with_HSE06_edges_eV": 3.2, "ceramic_HSE06_gap_on_its_mesh_eV": 6.05, "barrier_range_over_the_middle_atoms_eV": 0.74, "barrier_definition": "The bulk's HSE06 conduction edge, lined up on the electrostatic potential at the slab's middle atoms, less the slab's r²SCAN+rVV10 Fermi level. The range is the span of those atoms' line-ups. That span is between single sites of a thin, relaxed slab, and isn't the mean's error. In 173 test designs the innermost atoms alone moved the mean by at most about 0.25 eV.", "bulk_HSE06_and_r2SCAN_edges_seconds_on_16_CPUs": 11, "structure_relaxed_by_PET_MAD": {"cell_angstrom": [[5.701, 5.701, 0.0], [-11.401, 11.401, 0.0], [0.0, 0.0, 27.183]], "elements": ["Zn", "Zn", "O", "O", "O", "O", "O", "O", "O", "O", "Al", "Al", "Al", "Al", "Al", "Al", "Al", "Al", "O", "O", "O", "O", "O", "O", "O", "O", "Zn", "Zn", "Zn", "Zn", "O", "O", "O", "O", "O", "O", "O", "O", "Al", "Al", "Al", "Al", "Al", "Al", "Al", "Al", "O", "O", "O", "O", "O", "O", "O", "O", "Zn", "Zn", "Zn", "Zn", "O", "O", "O", "O", "O", "O", "O", "O", "Al", "Al", "Al", "Al", "Al", "Al", "Al", "Al", "O", "O", "O", "O", "O", "O", "O", "O", "Zn", "Zn", "Zn", "Zn", "O", "O", "O", "O", "O", "O", "O", "O", "Al", "Al", "Al", "Al", "Al", "Al", "Al", "Al", "O", "O", "O", "O", "O", "O", "O", "O", "Zn", "Zn", "Au", "Au", "Au", "Au", "Au", "Au", "Au", "Au", "Au", "Au", "Au", "Au", "Au", "Au", "Au", "Au", "Au", "Au", "Au", "Au", "Au", "Au", "Au", "Au", "Au", "Au", "Au", "Au", "Au", "Au", "Au", "Au", "Au", "Au", "Au", "Au", "Au", "Au", "Au", "Au", "Au", "Au", "Au", "Au", "Au", "Au", "Au", "Au", "Au", "Au", "Au", "Au", "Au", "Au", "Au", "Au", "Au", "Au", "Au", "Au", "Au", "Au", "Au", "Au", "Au", "Au", "Au", "Au"], "positions_angstrom": [[-1.383, 1.423, 5.756], [-7.084, 7.123, 5.756], [-0.003, 11.272, 5.501], [-5.703, 16.973, 5.501], [0.003, 5.433, 5.569], [-5.698, 11.134, 5.569], [-0.006, 8.817, 5.57], [-5.706, 14.518, 5.57], [0.001, 2.979, 5.5], [-5.7, 8.68, 5.5], [-7.091, 15.646, 5.832], [-1.391, 9.946, 5.832], [-1.383, 4.301, 5.815], [-7.084, 10.002, 5.815], [1.389, 4.306, 5.831], [-4.312, 10.006, 5.831], [1.381, 9.949, 5.815], [-4.32, 15.65, 5.815], [2.937, 5.52, 5.778], [-2.764, 11.221, 5.778], [-2.939, 5.522, 5.758], [-8.64, 11.222, 5.758], [2.761, 3.028, 5.777], [-2.939, 8.729, 5.777], [-2.764, 3.028, 5.759], [-8.465, 8.729, 5.759], [1.392, 1.43, 5.75], [-4.309, 7.131, 5.75], [-0.0, 7.126, 6.504], [-5.701, 12.826, 6.504], [1.598, 4.288, 7.665], [-4.103, 9.989, 7.665], [-4.108, 4.261, 7.643], [-9.809, 9.962, 7.643], [4.101, 4.26, 7.666], [-1.6, 9.961, 7.666], [-1.594, 4.288, 7.643], [-7.295, 9.989, 7.643], [-8.533, 14.25, 7.783], [-2.833, 8.549, 7.783], [2.829, 8.551, 7.751], [-2.872, 14.252, 7.751], [2.831, 5.701, 7.784], [-2.869, 11.402, 7.784], [-2.83, 5.699, 7.75], [-8.531, 11.4, 7.75], [-1.552, 7.122, 7.805], [-7.253, 12.823, 7.805], [4.068, 7.128, 7.784], [-1.633, 12.829, 7.784], [-4.069, 7.121, 7.783], [-9.77, 12.822, 7.783], [1.55, 7.128, 7.806], [-4.15, 12.828, 7.806], [-0.0, 9.976, 8.729], [-5.701, 15.677, 8.729], [-0.0, 4.276, 8.729], [-5.701, 9.976, 8.729], [-2.847, 8.34, 9.682], [-8.55, 14.049, 9.689], [2.847, 8.424, 9.649], [-2.854, 14.125, 9.647], [-2.847, 5.824, 9.648], [-8.55, 11.533, 9.647], [2.847, 5.908, 9.689], [-2.854, 11.61, 9.684], [-9.973, 12.82, 9.666], [-4.275, 7.112, 9.667], [1.426, 7.132, 9.7], [-4.277, 12.842, 9.698], [-1.427, 7.109, 9.698], [-7.127, 12.822, 9.701], [-1.429, 1.437, 9.666], [-7.128, 7.135, 9.667], [-0.022, 2.683, 9.807], [-5.72, 8.374, 9.797], [0.021, 8.378, 9.82], [-5.68, 14.095, 9.837], [0.017, 0.176, 9.799], [-5.68, 5.868, 9.805], [-0.022, 5.858, 9.836], [-5.723, 11.574, 9.817], [2.855, 5.724, 11.803], [-2.845, 11.403, 11.773], [-2.854, 4.274, 10.896], [-8.552, 9.978, 10.89], [-1.255, 7.205, 11.684], [-6.952, 12.911, 11.682], [-1.249, 1.354, 11.668], [-6.954, 7.052, 11.664], [1.249, 1.505, 11.666], [-4.448, 7.199, 11.665], [1.249, 7.046, 11.687], [-4.45, 12.744, 11.68], [-5.662, 17.08, 11.635], [0.038, 11.376, 11.651], [-0.046, 5.672, 11.677], [-5.732, 11.361, 11.649], [0.024, 8.59, 11.649], [-5.654, 14.283, 11.683], [-0.043, 2.875, 11.648], [-5.738, 8.578, 11.639], [1.274, 4.271, 11.965], [-4.418, 9.97, 11.898], [1.183, 9.973, 11.897], [-4.513, 15.694, 11.892], [-1.283, 9.976, 11.906], [-6.984, 15.7, 11.957], [-1.195, 4.268, 11.915], [-6.885, 9.974, 11.871], [-2.86, 8.572, 11.756], [2.85, 2.842, 11.795], [-0.62, 11.717, 14.684], [3.679, 14.701, 14.648], [2.371, 12.047, 14.648], [-2.315, 14.056, 14.657], [2.099, 17.104, 14.647], [0.674, 14.38, 14.69], [-4.019, 16.358, 14.635], [-5.352, 13.685, 14.666], [-0.995, 16.741, 14.662], [-5.704, 18.711, 14.671], [-7.045, 16.015, 14.639], [-2.704, 19.044, 14.605], [-7.38, 21.075, 14.604], [-8.698, 18.368, 14.594], [-4.361, 21.403, 14.634], [-10.345, 20.744, 14.637], [-6.026, 23.768, 14.669], [0.782, 12.674, 17.016], [-0.56, 9.985, 16.985], [3.792, 13.017, 17.004], [-0.913, 15.031, 17.007], [-2.243, 12.34, 17.013], [2.118, 15.372, 16.996], [-2.618, 17.364, 16.983], [-3.936, 14.68, 16.996], [0.426, 17.694, 16.996], [-4.27, 19.718, 16.986], [-5.627, 17.014, 16.989], [-1.267, 20.035, 16.988], [-5.941, 22.055, 16.98], [-7.295, 19.383, 16.974], [-8.631, 16.694, 16.972], [-8.938, 21.73, 16.978], [-10.287, 19.051, 16.978], [2.192, 13.658, 19.316], [0.85, 10.975, 19.316], [-0.491, 8.292, 19.316], [0.515, 16.005, 19.316], [-0.826, 13.322, 19.316], [-2.168, 10.64, 19.316], [-1.162, 18.352, 19.316], [-2.503, 15.67, 19.316], [-3.844, 12.987, 19.316], [-2.838, 20.7, 19.316], [-4.18, 18.017, 19.316], [-5.521, 15.334, 19.316], [-4.515, 23.047, 19.316], [-5.856, 20.364, 19.316], [-7.198, 17.682, 19.316], [-7.533, 22.712, 19.316], [-8.874, 20.029, 19.316], [-0.714, 11.646, 21.683], [3.645, 14.664, 21.683], [2.304, 11.981, 21.683], [-2.391, 13.993, 21.683], [1.968, 17.011, 21.683], [0.627, 14.328, 21.683], [-4.068, 16.34, 21.683], [-5.409, 13.658, 21.683], [-1.05, 16.676, 21.683], [-5.744, 18.688, 21.683], [-7.086, 16.005, 21.683], [-2.726, 19.023, 21.683], [-7.421, 21.035, 21.683], [-8.762, 18.352, 21.683], [-4.403, 21.37, 21.683], [-10.439, 20.7, 21.683], [-6.08, 23.718, 21.683]]}, "structure_relaxed_by_DFT": {"cell_angstrom": [[5.701, 5.701, 0.0], [-11.401, 11.401, 0.0], [0.0, 0.0, 27.183]], "elements": ["Zn", "Zn", "O", "O", "O", "O", "O", "O", "O", "O", "Al", "Al", "Al", "Al", "Al", "Al", "Al", "Al", "O", "O", "O", "O", "O", "O", "O", "O", "Zn", "Zn", "Zn", "Zn", "O", "O", "O", "O", "O", "O", "O", "O", "Al", "Al", "Al", "Al", "Al", "Al", "Al", "Al", "O", "O", "O", "O", "O", "O", "O", "O", "Zn", "Zn", "Zn", "Zn", "O", "O", "O", "O", "O", "O", "O", "O", "Al", "Al", "Al", "Al", "Al", "Al", "Al", "Al", "O", "O", "O", "O", "O", "O", "O", "O", "Zn", "Zn", "Zn", "Zn", "O", "O", "O", "O", "O", "O", "O", "O", "Al", "Al", "Al", "Al", "Al", "Al", "Al", "Al", "O", "O", "O", "O", "O", "O", "O", "O", "Zn", "Zn", "Au", "Au", "Au", "Au", "Au", "Au", "Au", "Au", "Au", "Au", "Au", "Au", "Au", "Au", "Au", "Au", "Au", "Au", "Au", "Au", "Au", "Au", "Au", "Au", "Au", "Au", "Au", "Au", "Au", "Au", "Au", "Au", "Au", "Au", "Au", "Au", "Au", "Au", "Au", "Au", "Au", "Au", "Au", "Au", "Au", "Au", "Au", "Au", "Au", "Au", "Au", "Au", "Au", "Au", "Au", "Au", "Au", "Au", "Au", "Au", "Au", "Au", "Au", "Au", "Au", "Au", "Au", "Au"], "positions_angstrom": [[-1.383, 1.423, 5.756], [-7.084, 7.123, 5.756], [-0.003, 11.272, 5.501], [-5.703, 16.973, 5.501], [0.003, 5.433, 5.569], [-5.698, 11.134, 5.569], [-0.006, 8.817, 5.57], [-5.706, 14.518, 5.57], [0.001, 2.979, 5.5], [-5.7, 8.68, 5.5], [-7.091, 15.646, 5.832], [-1.391, 9.946, 5.832], [-1.383, 4.301, 5.815], [-7.084, 10.002, 5.815], [1.389, 4.306, 5.831], [-4.312, 10.006, 5.831], [1.381, 9.949, 5.815], [-4.32, 15.65, 5.815], [2.937, 5.52, 5.778], [-2.764, 11.221, 5.778], [-2.939, 5.522, 5.758], [-8.64, 11.222, 5.758], [2.761, 3.028, 5.777], [-2.939, 8.729, 5.777], [-2.764, 3.028, 5.759], [-8.465, 8.729, 5.759], [1.392, 1.43, 5.75], [-4.309, 7.131, 5.75], [-0.0, 7.126, 6.504], [-5.701, 12.826, 6.504], [1.598, 4.288, 7.665], [-4.103, 9.989, 7.665], [-4.108, 4.261, 7.643], [-9.809, 9.962, 7.643], [4.101, 4.26, 7.666], [-1.6, 9.961, 7.666], [-1.594, 4.288, 7.643], [-7.295, 9.989, 7.643], [-8.533, 14.25, 7.783], [-2.833, 8.549, 7.783], [2.829, 8.551, 7.751], [-2.872, 14.252, 7.751], [2.831, 5.701, 7.784], [-2.869, 11.402, 7.784], [-2.83, 5.699, 7.75], [-8.531, 11.4, 7.75], [-1.552, 7.122, 7.805], [-7.253, 12.823, 7.805], [4.068, 7.128, 7.784], [-1.633, 12.829, 7.784], [-4.069, 7.121, 7.783], [-9.77, 12.822, 7.783], [1.55, 7.128, 7.806], [-4.15, 12.828, 7.806], [0.0, 9.976, 8.729], [-5.701, 15.677, 8.729], [0.0, 4.276, 8.729], [-5.701, 9.976, 8.729], [-2.848, 8.339, 9.676], [-8.552, 14.053, 9.682], [2.845, 8.42, 9.64], [-2.855, 14.124, 9.638], [-2.848, 5.822, 9.64], [-8.552, 11.537, 9.638], [2.846, 5.904, 9.681], [-2.854, 11.607, 9.678], [-9.975, 12.821, 9.664], [-4.277, 7.113, 9.67], [1.421, 7.13, 9.699], [-4.276, 12.84, 9.698], [-1.429, 7.111, 9.697], [-7.124, 12.824, 9.7], [-1.43, 1.436, 9.666], [-7.13, 7.132, 9.67], [-0.026, 2.684, 9.803], [-5.724, 8.372, 9.793], [0.02, 8.374, 9.812], [-5.678, 14.096, 9.833], [0.017, 0.178, 9.792], [-5.678, 5.867, 9.803], [-0.026, 5.858, 9.831], [-5.724, 11.578, 9.809], [2.849, 5.714, 11.777], [-2.846, 11.396, 11.782], [-2.859, 4.273, 10.88], [-8.551, 9.98, 10.874], [-1.262, 7.198, 11.661], [-6.956, 12.909, 11.656], [-1.256, 1.352, 11.643], [-6.96, 7.053, 11.643], [1.248, 1.504, 11.642], [-4.446, 7.192, 11.643], [1.251, 7.047, 11.661], [-4.446, 12.746, 11.656], [-5.659, 17.086, 11.627], [0.036, 11.376, 11.648], [-0.053, 5.678, 11.669], [-5.732, 11.362, 11.639], [0.02, 8.582, 11.64], [-5.65, 14.279, 11.677], [-0.049, 2.869, 11.642], [-5.745, 8.576, 11.636], [1.268, 4.272, 11.938], [-4.426, 9.966, 11.872], [1.181, 9.964, 11.886], [-4.513, 15.7, 11.878], [-1.28, 9.97, 11.878], [-6.981, 15.7, 11.933], [-1.198, 4.265, 11.902], [-6.888, 9.979, 11.857], [-2.868, 8.564, 11.769], [2.851, 2.827, 11.788], [-0.584, 11.764, 14.525], [3.696, 14.751, 14.493], [2.402, 12.126, 14.492], [-2.313, 14.052, 14.517], [2.107, 17.127, 14.508], [0.684, 14.419, 14.526], [-4.014, 16.363, 14.474], [-5.367, 13.679, 14.524], [-0.995, 16.747, 14.503], [-5.679, 18.741, 14.517], [-7.033, 16.033, 14.485], [-2.694, 19.063, 14.483], [-7.352, 21.126, 14.454], [-8.672, 18.414, 14.468], [-4.34, 21.436, 14.484], [-10.315, 20.803, 14.472], [-5.981, 23.839, 14.516], [0.798, 12.682, 16.821], [-0.543, 9.995, 16.782], [3.812, 13.03, 16.805], [-0.912, 15.024, 16.807], [-2.233, 12.335, 16.822], [2.128, 15.371, 16.803], [-2.623, 17.348, 16.787], [-3.933, 14.672, 16.795], [0.424, 17.678, 16.807], [-4.262, 19.724, 16.796], [-5.622, 17.01, 16.785], [-1.262, 20.033, 16.801], [-5.928, 22.072, 16.778], [-7.275, 19.4, 16.782], [-8.62, 16.7, 16.778], [-8.92, 21.751, 16.769], [-10.261, 19.078, 16.788], [2.189, 13.631, 19.068], [0.848, 10.948, 19.068], [-0.493, 8.265, 19.068], [0.513, 15.978, 19.068], [-0.829, 13.295, 19.068], [-2.17, 10.613, 19.068], [-1.164, 18.325, 19.068], [-2.505, 15.643, 19.068], [-3.847, 12.96, 19.068], [-2.841, 20.673, 19.068], [-4.182, 17.99, 19.068], [-5.523, 15.307, 19.068], [-4.517, 23.02, 19.068], [-5.859, 20.337, 19.068], [-7.2, 17.655, 19.068], [-7.535, 22.685, 19.068], [-8.877, 20.002, 19.068], [-0.717, 11.619, 21.435], [3.642, 14.637, 21.435], [2.301, 11.954, 21.435], [-2.394, 13.966, 21.435], [1.966, 16.984, 21.435], [0.624, 14.302, 21.435], [-4.07, 16.314, 21.435], [-5.412, 13.631, 21.435], [-1.052, 16.649, 21.435], [-5.747, 18.661, 21.435], [-7.088, 15.978, 21.435], [-2.729, 18.996, 21.435], [-7.424, 21.008, 21.435], [-8.765, 18.326, 21.435], [-4.406, 21.344, 21.435], [-10.442, 20.673, 21.435], [-6.082, 23.691, 21.435]]}, "run_times": ["search of a film's placings with PET-MAD (180 atoms): 87 s on 16 vCPUs (AMD EPYC).", "r²SCAN+rVV10 relaxation of a slab, 5 runs (68 to 180 atoms): 112 to 592 s each on 16 vCPUs (AMD EPYC, Intel Xeon).", "r²SCAN+rVV10 levels of a slab (180 atoms): 150 s on 16 vCPUs (AMD EPYC)."]}